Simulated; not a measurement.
{"formula": "Ce8Gd2O19", "space_group": "P-4m2", "property": "Mössbauer parameters", "of": {"nucleus": "155Gd"}, "method": {"name": "r²SCAN", "program": "dft", "known_error": "In our tests its isomer shifts missed 17 measured ones by 0.02 mm/s on average, of a range of 0.7."}, "notes": ["The parameters are for atoms at rest. Velocities are for the γ ray of 86.5 keV. The coupling is eQVzz, for the ground level's tabulated quadrupole moment Q of +1270 mb (Stone, IAEA, INDC(NDS)-0833, 2021).", "The isomer shift is against a source in SmPd₃, from the density at the nucleus by a straight line that is fitted to the measured shifts of 17 sites. Thirteen of those sites are in closely related silicides, and none is in an oxide. In our tests on three metals, Vzz was 0.4 to 1.6 times the measured one.", "Spin–orbit coupling is left out, which can move the gradients at and beside Ce and Gd. In our tests it moved some heavy elements' by next to nothing, and Bi's in Bi₂Se₃ by over half.", "The gradients are those of the magnetic state, whose order, uneven filling of the orbitals or slight distortion can give a site a gradient or an asymmetry that the structure's symmetry forbids.", "The remaining notes are on the crystal's structure and ground state.", "The gap in r²SCAN is typically 20 to 30% too narrow, by our tests.", "r²SCAN can choose the wrong magnetic order, or give one to a crystal that really has none."], "structure": {"cell": {"a": 3.846, "c": 27.22}, "sites": [["Ce", "2g", 0, 0.5, 0.0499], ["Ce", "2g", 0, 0.5, 0.2497], ["Ce", "2g", 0, 0.5, 0.6502], ["Ce", "2g", 0, 0.5, 0.8502], ["Gd", "2g", 0, 0.5, 0.4443], ["O", "1a", 0, 0, 0], ["O", "1b", 0.5, 0.5, 0], ["O", "1c", 0.5, 0.5, 0.5], ["O", "2e", 0, 0, 0.1004], ["O", "2e", 0, 0, 0.2011], ["O", "2e", 0, 0, 0.3026], ["O", "2e", 0, 0, 0.4062], ["O", "2f", 0.5, 0.5, 0.0994], ["O", "2f", 0.5, 0.5, 0.1984], ["O", "2f", 0.5, 0.5, 0.2969], ["O", "2f", 0.5, 0.5, 0.3946]], "relaxed_in": "r²SCAN", "starting_structure": "a calculated one from the Materials Project"}, "values": {"sites": {"Gd": {"isomer_shift_mm_per_s": 0.46, "quadrupole_coupling_mm_per_s": -5.31, "Vzz_1e21_V_per_m2": -12.1, "asymmetry": 0.37, "Vzz_axis": "at right angles to c"}}}, "ground_state": {"method": "r²SCAN", "program": "dft", "energy_above_hull_meV_per_atom": 30, "magnetic_order": "antiferromagnetic"}, "notes_on_the_results": {"notes": ["No hyperfine field is given, since in our tests at Eu and Gd its contact part was 3 to 8 times the whole measured field."]}, "run_times": {"this_property": ["r²SCAN single point with electric field gradients (58 atoms, 50 k-points, spin-polarised): 6.2 min on 16 vCPUs (Intel Xeon)."]}}